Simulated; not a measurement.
{"property": "capture of carriers at a defect's level", "host": "wurtzite AlN", "formula": "AlN", "space_group": "P6_3mc", "defect": "Li on a site of Al next to a vacancy of N", "symbol": "Li_Al–v_N", "level": "(+2/+1)", "series": ["Capture at the levels of Li_Al–v_N in wurtzite AlN", "Capture at the (+2/+1) level of Li_Al in wurtzite AlN, alone and with a neighbouring defect", "Capture at the (+2/+1) level of v_N in wurtzite AlN, alone and with a neighbouring defect"], "method": "Every value is calculated by DFT, and not measured, in our plane-wave PAW DFT code. Each is under its method's name: the screened hybrid HSE06; DD-r²SCAN, which is r²SCAN with a share of 1/ε∞ = 0.236 of unscreened exact exchange; the middle-range hybrid HISS; or plain r²SCAN, whose gap is too narrow. The cell has 160 sites, on r²SCAN's lattice, with one mean-value k-point and smooth cutoffs centred on 480 eV (HSE06 and HISS) and 510 eV (DD-r²SCAN and r²SCAN). Each charge's start came from a search of many sites, shapes and spins in r²SCAN and HSE06, on an earlier build. HSE06 relaxed those starts. To find two states that a downhill path joins, one charge's structure is then given the other charge and relaxed. Each method relaxed both states at those spins, and followed each along the line through the minima, with closed shells kept unpolarised. Lower electronic states were searched for at both minima's structures, and not at the other points. The points take a looser SCF tolerance than the default, which moved a test's energy by under 0.2 meV. Where the carrier leaves its orbital on the defect, the difference of the two curves is extended as a straight line. Levels have Kumagai and Oba's correction (Phys. Rev. B 89, 195205), and count from that method's own band edges. The ions beyond the cell are added, as a second vibration that a point charge displaces, to the relaxation energies, Huang–Rhys factors, light, barriers and cross-sections. Cross-sections follow Alkauskas, Yan and Van de Walle (Phys. Rev. B 90, 075202), on each method's anharmonic curves. All take HSE06's electron–phonon coupling with the bands within 26 meV of the edge, uncorrected for the cell's charge, and a point charge's Sommerfeld factor at HSE06's harmonic mean mass. That analysis is by our own code. There is no spin–orbit coupling, dispersion term, vibrational entropy or narrowing of the gap by vibrations.", "lab_check": {"result": "This kind missed most of the marks that were set before it was compared with measurements. Only its levels passed. The figures are HSE06's, mostly for Si, Ge and GaN, and no gate oxide or silicon nitride was checked.", "levels": "Passed in HSE06 and DD-r²SCAN, and missed in the other two. 55 of 57 were found, and missed by 0.13 eV on average (10% of the gap), and by up to 0.67. DD-r²SCAN's missed by 0.13, HISS's by 0.18 and r²SCAN's by 0.28. Differences within a host missed by 0.14 eV, which is 90% of their mean size, though those over 0.2 eV had the right sign in 93% of pairs. The only three in oxides (Ga₂O₃ and ZnO) were all about 0.4 eV too shallow (34 to 71% of their depth). HSE06's gaps of GaN and AlN are 8% too narrow, and the other hybrids' 5 to 16% too wide. Oxides' gaps may be further off.", "relaxation_energies": "Missed. 20 were too large by 0.17 eV on average (53% of the measured mean), as an offset and not a factor, and the other hybrids' were larger still. In GaN about 0.07 eV of that comes from how the measured ones are defined. Changes within a host were good to 28%, and those over 0.1 eV had the right sign in 96% of pairs. Ten phonon energies were 37% too low, largely as they leave out the ions beyond the cell.", "light": "Missed. All 16 energies were too low, by 0.45 eV on average (17%; DD-r²SCAN's missed by 12% and HISS's by 11%) and by up to 1.3 in ZnO, though changes over 0.2 eV within a host all had the right sign. Ten widths in GaN were within 11% on average, but their order was unreliable.", "cross_sections": "Missed badly. 30 of 44 got a value. The 16 that release under three times their relaxation energy were off by a median factor of 10, and by up to 10⁵. The other 14 were off by a median factor of about 6,000, and by up to 10¹⁰ or more, nearly all too low, as were all 7 at attractive centres.", "barriers": "Missed. The cross-sections' own had a value for only 11, which missed by 0.02 eV on average, or as much as their size. Of the 16 classical barriers on the curves, 8 were under 0.1 eV, and the rest were 0.12 to 2.3 eV. So a high barrier or a small cross-section here doesn't show that the real capture is slow."}, "known_error": "A random sample, of 69 levels of 25 defects, was repeated in HSE06 in a cell about twice as large, at one k-point. In gaps over 2 eV the levels moved by 0.3% of the gap on average, the relaxation energies by 1.5% of their mean and the barriers by 5% of theirs. In narrower gaps those were 1.3%, 7% and 27%, the last mostly in a few cases. Cross-sections typically moved under twofold, but at worst by over 10⁵ (in Ge). By the later, fuller set of those repeats, about one in nine distances between the minima, and one in seven Huang–Rhys factors, moved by 10% or more. Searching 26 crossings in all coordinates changed their barriers by about 20% of their mean, and lowered 5 by over 0.1 eV. In a small cell, VASP's HSE06 repeated 172 sums of the two relaxation energies to 0.3% of their mean in the wider gaps, and to 0.5% in the narrower. In one more it ended in another electronic state, and was 55% higher. A barrier that rests on an extended curve is rough. Searching 61 defects again, with three times the random moves, found a lower state at 7 of their 183 stable charges (4%).", "definitions": "Q is the mass-weighted distance along the straight line from the higher charge's minimum (x = 0) to the lower's (x = 1). A charge's relaxation energy is its energy at the other's structure above its own minimum. Its phonon energy is from the cell's curvature along Q about that minimum, and its Huang–Rhys factor counts the phonons in its relaxation. A barrier on the curves is the least classical energy at which the two states meet, with the carrier at its band's edge. Tunnelling or a crossing off the line can make a real activation energy far lower, and a repulsive centre's field adds to it. Marcus's is (released − λ)²/4λ, for the mean relaxation energy λ, where the two are within twofold. A capture is inverted if it releases more than the final charge's relaxation energy. Light's energies are vertical ones, between the level and that band's edge. They're given where they lie in the gap and both charges keep the carrier on the defect, and don't show that it glows. A width is at half height, for a Gaussian. It takes one vibration along the line for all those in the cell, and so is narrower than they would give wherever soft and stiff ones both take part. A cross-section is for direct capture by many phonons alone, into one final structure, and is the coefficient over √(3kT/m), with the density-of-states mass. It leaves out capture through excited or hydrogen-like states, other vibrations, Auger capture and light, so a real one can be far larger. The carrier is taken to be in its band, though many oxides trap holes by themselves. A host's atom between the sites, with an empty site beside it, has sometimes just swung aside by about 1 Å, with its bonds whole. A small v is a vacancy.", "notes_with_values_in_HSE06_unless_they_name_another_method": ["Some of these results are doubtful; see the notes after them."], "band_gap_eV": {"HSE06": 5.59, "DD-r²SCAN": 6.65, "HISS": 6.62, "r²SCAN": 4.91}, "level_above_valence_band_eV": {"HSE06": 0.32, "DD-r²SCAN": 0.85, "HISS": 0.77, "r²SCAN": -0.09}, "distance_between_the_minima_u½Å": {"HSE06": 1.13, "DD-r²SCAN": 1.18, "HISS": 1.21, "r²SCAN": 0.91}, "longest_move_of_an_atom_Å": {"HSE06": 0.18, "DD-r²SCAN": 0.18, "HISS": 0.19, "r²SCAN": 0.16}, "part_of_each_relaxation_energy_from_ions_beyond_the_cell_eV": 0.2, "states": [{"charge": 2, "net_spin_μB": 1, "structure_in_HSE06": "One Li lies on a 4-fold site of Al, with 3 N at 1.86 to 2.20 Å. A 4-fold site of N is empty, 2.12 Å from the Li. Of the host's other atoms, these have drawn together: Al–N from 3.08 to 2.22 Å.", "relaxation_energy_eV": {"HSE06": 0.65, "DD-r²SCAN": 0.79, "HISS": 0.89, "r²SCAN": 0.45}, "phonon_energy_meV": {"HSE06": 57, "DD-r²SCAN": 61, "HISS": 62, "r²SCAN": 51}, "Huang_Rhys_factor": {"HSE06": 9.6, "DD-r²SCAN": 11.0, "HISS": 13.0, "r²SCAN": 6.6}}, {"charge": 1, "net_spin_μB": 0, "structure_in_HSE06": "One Li lies 0.31 Å from a 4-fold site of Al, with 3 N at 1.92 to 1.94 Å. A 4-fold site of N is empty, 2.20 Å from the Li. Of the host's other atoms, these have drawn together: Al–N from 3.08 to 2.23 Å.", "relaxation_energy_eV": {"HSE06": 0.84, "DD-r²SCAN": 0.93, "HISS": 0.99, "r²SCAN": 0.61}, "phonon_energy_meV": {"HSE06": 68, "DD-r²SCAN": 70, "HISS": 71, "r²SCAN": 67}, "Huang_Rhys_factor": {"HSE06": 11.0, "DD-r²SCAN": 12.0, "HISS": 13.0, "r²SCAN": 7.9}}], "electron_capture": {"reaction": "Li_Al–v_N(+2) + e⁻ → Li_Al–v_N(+1)", "centre": "attractive", "energy_released_eV": {"HSE06": 5.27, "DD-r²SCAN": 5.8, "HISS": 5.85, "r²SCAN": 5.0}, "barrier_rests_on_an_extended_curve_in": "r²SCAN", "barrier_on_the_curves_eV": {"HSE06": "over 2.5", "DD-r²SCAN": "over 2.5", "HISS": "over 2.5", "r²SCAN": "over 2.5"}, "Marcus's_barrier_eV": {"HSE06": "over 2.5", "DD-r²SCAN": "over 2.5", "HISS": "over 2.5", "r²SCAN": "over 2.5"}, "emitted_light_eV": {"HSE06": 4.43, "DD-r²SCAN": 4.87, "HISS": 4.86, "r²SCAN": 4.39}, "its_width_at_0_K_eV": {"HSE06": 0.6, "DD-r²SCAN": 0.63, "HISS": 0.65, "r²SCAN": 0.54}, "absorbed_light_that_frees_the_carrier_eV": {"DD-r²SCAN": 6.59}, "doubts_on_the_cross_section": "In HSE06 the capture releases over three times its relaxation energy, where one vibration gives far too little, and other routes usually take over. An attractive centre often captures much faster through its hydrogen-like states.", "direct_multiphonon_cross_section_at_300_K_cm²": {"HSE06": "under 1e-24", "DD-r²SCAN": "under 1e-24", "HISS": "under 1e-24", "r²SCAN": "under 1e-24"}, "in_HSE06": {"coupling_eV_per_u½Å": 0.0006, "coupling_taken_at": "Li_Al–v_N(+1)", "Sommerfeld_factor_at_300_K": 22.0}}, "hole_capture": {"reaction": "Li_Al–v_N(+1) + h⁺ → Li_Al–v_N(+2)", "centre": "repulsive", "energy_released_eV": {"HSE06": 0.32, "DD-r²SCAN": 0.85, "HISS": 0.77, "r²SCAN": -0.09}, "barrier_rests_on_an_extended_curve_in": "DD-r²SCAN", "barrier_on_the_curves_eV": {"HSE06": 0.05, "DD-r²SCAN": 0.0, "HISS": 0.01}, "Marcus's_barrier_eV": {"HSE06": 0.06, "DD-r²SCAN": 0.0, "HISS": 0.01, "r²SCAN": 0.18}, "emitted_light_eV": {"DD-r²SCAN": 0.06}, "absorbed_light_that_frees_the_carrier_eV": {"HSE06": 1.16, "DD-r²SCAN": 1.77, "HISS": 1.76, "r²SCAN": 0.51}, "doubts_on_the_cross_section": "With the coupling at Li_Al–v_N(+1) instead, HSE06 gives 8.1e-19 cm².", "direct_multiphonon_cross_section_at_300_K_cm²": {"HSE06": 3e-17, "DD-r²SCAN": 1.4e-16, "HISS": 1.1e-16, "r²SCAN": 7.4e-20}, "its_range_among_the_hybrids_in_decades": 0.7, "in_HSE06": {"coupling_eV_per_u½Å": 0.18, "coupling_taken_at": "Li_Al–v_N(+2)", "Sommerfeld_factor_at_300_K": 0.0011, "coefficient_at_300_K_cm³_per_s": 2.8e-10, "cross_section_cm²": {"150 K": 3.7e-18, "450 K": 8.1e-17}, "its_activation_energy_near_300_K_eV": 0.07}}, "agreement_between_methods": {"the_level_lies": {"in the gap's lower half": "HSE06, DD-r²SCAN and HISS", "outside the gap": "r²SCAN"}, "the_lower_barrier_on_the_curves_is": {"the hole's": "HSE06, DD-r²SCAN, HISS and r²SCAN"}, "the_electron's_capture_is": {"inverted": "HSE06, DD-r²SCAN, HISS and r²SCAN"}, "the_hole's_capture_is": {"not inverted": "HSE06, HISS and r²SCAN", "inverted": "DD-r²SCAN"}, "range_of_λ_among_the_hybrids_as_percent_of_its_mean": 23}, "atoms_in_HSE06": {"orbital_that_takes_the_carrier": "By Löwdin's projections at x = 0.5 and one k-point, which can make like atoms differ, it has 57% on N3 (mostly p), 8% on N2 (mostly p) and 7% on N1 (mostly p), and 5% on the half of the atoms that is furthest from the defect.", "bonds_and_near_distances_that_change_most_Å_from_+2_to_+1": ["N3–Li1 2.201 → 1.943", "Li1–Al3 3.728 → 3.881", "Al6–N3 1.882 → 1.808", "Al5–N3 1.903 → 1.841", "Al4–N3 1.900 → 1.839", "N1–Li1 1.858 → 1.917", "N2–Li1 1.859 → 1.915", "Al1–Al2 3.841 → 3.809"], "shortest_distances_between_a_vacancy's_neighbours_Å": ["Al–Li 3.69 → 3.68 (3.11 in the perfect crystal)", "Al–Li 3.70 → 3.69 (3.11 in the perfect crystal)", "Li–Al 3.73 → 3.88 (3.07 in the perfect crystal)", "Al–Al 3.84 → 3.81 (3.11 in the perfect crystal)", "Al–Al 3.99 → 3.99 (3.07 in the perfect crystal)", "Al–Al 3.99 → 3.99 (3.07 in the perfect crystal)"], "columns": "atom | place at x = 0, in Å from the defect's middle | move to x = 1, in Å | moments at x = 0 and 1, in μB | Bader charges likewise", "nearest_atoms": ["Li1 | -0.89 0.52 0.26 | -0.03 0.01 0.17 | 0.02 0.00 | 0.87 0.86", "N1 | -2.29 -0.59 -0.27 | -0.01 0.01 -0.02 | 0.04 0.00 | -2.42 -2.45", "N2 | -0.64 2.28 -0.27 | -0.01 0.00 -0.02 | 0.04 0.00 | -2.42 -2.45", "N3 | -0.66 0.38 2.44 | 0.02 -0.01 -0.10 | 0.63 0.00 | -1.86 -2.44", "Al1 | 2.79 0.60 0.46 | -0.02 -0.01 0.02 | 0.00 0.00 | 2.42 2.42", "Al2 | 0.88 -2.73 0.46 | -0.01 0.02 0.01 | 0.00 0.00 | 2.42 2.42", "Al3 | 0.88 -0.51 -2.86 | -0.01 0.00 0.01 | 0.00 0.00 | 2.46 2.46", "Al4 | -2.28 -0.54 2.82 | 0.08 0.04 -0.01 | 0.02 0.00 | 2.49 2.48", "Al5 | -0.67 2.25 2.82 | 0.01 -0.09 -0.01 | 0.02 0.00 | 2.49 2.48", "Al6 | 0.93 -0.54 2.86 | -0.07 0.04 -0.01 | 0.03 0.00 | 2.49 2.49"]}, "curves_in_HSE06": {"columns": "x | Q in u½Å | the cell's energy in eV above its own minimum, of Li_Al–v_N(+2) | of Li_Al–v_N(+1). Brackets mark a point that the curve leaves out, as one charge's electrons are changing their state there or before it, and a dash one that wasn't obtained.", "points": ["-2.32 | -2.62 | 2.589 | 5.704", "-1.69 | -1.91 | 1.392 | 3.966", "-1.10 | -1.24 | 0.596 | 2.553", "-0.53 | -0.60 | 0.143 | 1.441", "0.00 | 0.00 | 0.000 | 0.641", "0.25 | 0.28 | 0.031 | 0.369", "0.50 | 0.57 | 0.121 | 0.168", "0.75 | 0.85 | 0.264 | 0.043", "1.00 | 1.13 | 0.448 | 0.000", "1.45 | 1.64 | (0.735) | 0.153", "1.89 | 2.14 | – | 0.621", "2.31 | 2.61 | – | 1.425", "2.73 | 3.09 | – | 2.634"]}, "host_crystal": {"primitive_cell_Å": ["3.1071 0.0000 0.0000", "-1.5536 2.6908 0.0000", "0.0000 0.0000 4.9789"], "supercell_matrix": [[-4, 0, 0], [1, -2, 2], [2, 5, 0]], "nearest_image_Å": 12.4, "means_over_directions_in_r²SCAN": {"optical_permittivity": 4.24, "static_permittivity": 8.23, "mean_longitudinal_optical_phonon_meV": 113}, "masses_of_one_band_and_valley_in_HSE06": {"electron": {"density_of_states": 0.3, "harmonic_mean": 0.3}, "hole": {"density_of_states": 1.6, "harmonic_mean": 0.64}}}, "notes_on_the_results": {"notes_with_values_in_HSE06_unless_they_name_another_method": ["In r²SCAN the level lies outside the gap, so one of the two charges would give up its carrier to a band."]}, "run_times": ["HSE06 relaxation and search for lower electronic states in our DFT code, 3 runs (159 atoms): 16 to 26 s each on one H100.", "HSE06 in our DFT code: both charges' relaxations, the points of both curves, and the searches for lower electronic states (159 atoms): 101 s on one H100.", "HSE06 relaxation of the perfect supercell, and band edges in the primitive cell, in our DFT code (160 atoms): 16 s on one H200.", "HSE06 electron–phonon couplings with the band edges in our DFT code (159 atoms): 82 s on one H100.", "DD-r²SCAN in our DFT code: both charges' relaxations, the points of both curves, and the searches for lower electronic states (159 atoms): 130 s on one H100.", "DD-r²SCAN relaxation of the perfect supercell, and band edges in the primitive cell, in our DFT code (160 atoms): 17 s on one H200.", "HISS in our DFT code: both charges' relaxations, the points of both curves, and the searches for lower electronic states (159 atoms): 138 s on one H100.", "HISS relaxation of the perfect supercell, and band edges in the primitive cell, in our DFT code (160 atoms): 34 s on one H200.", "r²SCAN in our DFT code: both charges' relaxations, the points of both curves, and the searches for lower electronic states (159 atoms): 419 s on 32 vCPUs (AMD EPYC 9755).", "r²SCAN relaxation of the perfect supercell, and band edges in the primitive cell, in our DFT code (160 atoms): 12 s on one H200."]}